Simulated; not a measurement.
{"formula": "La2GeAt2", "space_group": "P-3m1", "property": "refractive index and optical absorption", "method": {"name": "r²SCAN+rVV10 by independent particles, moved to HSE06's gap, without excitons, local fields, phonons or spin–orbit coupling", "program": "dft", "known_error": "In our test on PbTe, whose gap spin–orbit coupling nearly closes, this method falsely made it a solar cell of 28% efficiency."}, "notes": ["Local fields would lower the index and the absorption most for light polarised perpendicular to its layers. In our tests on four layered semiconductors, that index less the one within the layers was 0.2 to 0.6 too high, so a large birefringence may be half the real one, and a small one many times too small or of the wrong sign. If p, d or f levels of At form a band edge, spin–orbit coupling mixes them, which can brighten a weak or forbidden transition, though not one that parity forbids, and can shrink the spread between polarisations. r²SCAN+rVV10 misplaces the f levels of La, so the transitions from or to them are unreliable.", "The onsets share the error of HSE06's gap. We have no test against measurement on compounds of Po or At, and in our tests on 56 of Tl, Pb or Bi, HSE06 without spin–orbit coupling missed the measured gap by 0.5 eV on average, and was usually too wide.", "The remaining notes are on the crystal's structure and ground state.", "Nearly all the compounds of At from which the hull is built are copies of like elements' compounds, so a missing competing phase is likelier than usual.", "Spin–orbit coupling, left out unless a result names it, is strong in At. In our r²SCAN tests it raised four astatides' formation energies by 0.2 eV per At atom, lowered KAtF₄'s by as much, and narrowed the astatides' gaps by up to 0.9 eV.", "The ground state's two gaps alone don't show whether spin–orbit coupling has inverted the bands.", "With spin–orbit coupling a gap in r²SCAN+rVV10 is usually too narrow, unless the bands are inverted, so it needn't be nearer the real one than the gap without."], "caution": "Some of these results are doubtful; see the notes after them.", "values": {"refractive_index_at_long_wavelengths": 3.38, "electronic_permittivity": 11.4, "refractive_index_at_589_nm": 2.75, "refractive_index_at_589_nm_by_polarisation": {"across c": 2.63, "along c": 2.98}, "birefringence_at_long_wavelengths": 0.659, "birefringence_at_589_nm": 0.349, "abbe_number": null, "onset_of_direct_absorption_at_1_per_μm_eV": 0.74, "onset_above_band_gap_eV": 0.12, "onset_of_direct_absorption_at_10_per_μm_eV": 0.81, "direct_absorption_at_589_nm_per_μm": 19, "efficiency_of_an_ideal_solar_cell_0.5_μm_thick_by_direct_absorption_percent": 18.9}, "structure": {"cell": {"a": 4.492, "c": 11.165}, "sites": [["La", "2d", "1/3", "2/3", 0.1496], ["Ge", "1a", 0, 0, 0], ["At", "2d", "1/3", "2/3", 0.6549]], "relaxed_in": "r²SCAN+rVV10", "starting_structure": "a guess, made by putting other elements into another crystal's structure, with its cell estimated from like compounds, by learned potentials and a fit to DFT's volumes"}, "ground_state": {"method": "r²SCAN+rVV10", "program": "dft", "energy_above_hull_meV_per_atom": 0, "magnetic_order": "none"}, "notes_on_the_results": {"notes": ["Spin–orbit coupling takes much of HSE06's gap, so this spectrum, which lacks it, may be far from the real one.", "Every transition is moved up by 0.16 eV, which makes the least direct gap 0.74 eV, as in HSE06. The band gap in HSE06 is 0.63 eV, and without phonons nothing is absorbed between the two.", "The transition across r²SCAN+rVV10's least direct gap, at M, is weak: its Kane energy 2|p|²/m is 0.82 eV, as a mean over polarisations (1.2 across c and 0.00 along c). No transition at that point up to 3.0 eV higher has a mean Kane energy of 1 eV. But absorption is strong just above that gap, so the transition across the least direct gap doesn't describe the edge.", "Some polarisation reaches 1 per μm at 0.74 eV, and at 0.98 eV all of them do, a spread of 0.24 eV. By axis, it is first reached at 0.74 eV across c and 0.98 eV along c.", "Up to 8 eV, the mean ε₂, smoothed by 0.1 eV, has peaks of 9.7 at 0.9 eV, 5.8 at 1.8 eV, 7.8 at 4.8 eV and 9.9 at 6.0 eV.", "Light of 589 nm lies above the direct gap, so the index there is the real part of a complex one, which we haven't tested and which can change fast with the wavelength. The mean index rises by 0.0098 from 656 to 486 nm, for an Abbe number of 180.8, which doesn't count, since the crystal absorbs at or near those wavelengths.", "Sunlight (AM1.5G) offers 61.4 mA/cm² above the band gap of 0.63 eV, of which a film 500 nm thick on a mirror, with no reflection at its front, absorbs 58.0 by direct transitions. With only the radiative loss of a perfect absorber with that gap, a film's efficiency would be 18.9%.", "Spin–orbit coupling, which is left out, narrows the least direct gap by 0.08 eV, and may move the onsets by as much. A solar cell's efficiency could be far from this one.", "Spin–orbit coupling may invert these bands, which would make this spectrum's edge false.", "The remaining notes are on the crystal's structure and ground state.", "At its size, the gap in r²SCAN+rVV10 is typically 20 to 40% too narrow, by our tests, and can be under half the real one."]}, "run_times": {"this_property": ["HSE06 single point (5 atoms, 72 k-points): 17 s on 16 vCPUs (Intel Xeon).", "r²SCAN+rVV10 single point with independent-particle optics, 2 runs (5 atoms, 243 k-points): 20 s (1 k-point for the optics, 34 empty bands) and 5.1 min (58 empty bands, k·p interpolation between the k-points) on 4 vCPUs (AMD EPYC).", "Together these used 26 vCPU-minutes."]}}